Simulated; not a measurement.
{"formula": "Cu2ZnSnSe3S", "space_group": "P1", "property": "Mössbauer parameters", "of": {"nucleus": "119Sn"}, "method": {"name": "r²SCAN", "program": "dft", "known_error": "In our tests its isomer shifts missed 27 measured ones by 0.12 mm/s on average, and its splittings were typically a quarter off, and too large for tin(II)."}, "notes": ["The parameters are for atoms at rest. The splitting has the sign of eQVzz, for the excited nucleus's tabulated quadrupole moment Q of −132 mb (Stone, IAEA, INDC(NDS)-0833, 2021).", "The isomer shift is against CaSnO₃ or SnO₂, from the density at the nucleus by a straight line that is fitted to measured shifts. How well it ranks similar crystals hasn't been tested.", "Spin–orbit coupling is left out, which can move the gradients at and beside Sn. In our tests it moved some heavy elements' by next to nothing, and Bi's in Bi₂Se₃ by over half.", "The remaining notes are on the crystal's structure and ground state.", "The ground state's two gaps alone don't show whether spin–orbit coupling has inverted the bands.", "r²SCAN puts Cu's and Ag's filled d levels too high, so such a compound's gap is typically 0.6 to 1.1 eV too narrow, and can close."], "structure": {"cell": {"a": 5.624, "b": 5.628, "c": 6.874, "alpha": 114.06, "beta": 113.92, "gamma": 90.15}, "sites": [["Cu", "1a", 0, 0, 0], ["Cu", "1a", 0.2948, 0.7635, 0.5278], ["Zn", "1a", 0.5274, 0.4821, 0.0081], ["Sn", "1a", 0.7695, 0.2396, 0.5152], ["Se", "1a", 0.1619, 0.6408, 0.775], ["Se", "1a", 0.3737, 0.3729, 0.254], ["Se", "1a", 0.9129, 0.8533, 0.2542], ["S", "1a", 0.6445, 0.1124, 0.771]], "relaxed_in": "r²SCAN", "starting_structure": "a calculated one from the Materials Project"}, "values": {"sites": {"Sn": {"isomer_shift_mm_per_s": 1.85, "quadrupole_splitting_mm_per_s": -0.14, "Vzz_1e21_V_per_m2": 1.69, "asymmetry": 0.12, "Vzz_axis": "at 14° to its shortest bond (to S)"}}}, "ground_state": {"method": "r²SCAN", "program": "dft", "energy_above_hull_meV_per_atom": 16, "magnetic_order": "none"}, "notes_on_the_results": {"notes": ["By Löwdin's projections, Sn's valence shell holds 1.32 s and 2.00 p electrons, of which the p orbital along the axis of Vzz holds 0.65 electrons, and the two across it 0.68 each on average. These counts move charge from anions to cations, so they compare only between sites with like neighbours, and to about 0.03 electron. So small an imbalance says little about the gradient. In a few test crystals an s electron was worth about +3.6 mm/s of shift, and a p electron −0.4."]}, "run_times": {"this_property": ["r²SCAN single point with electric field gradients (8 atoms, 294 k-points): 17 s on 16 vCPUs (AMD EPYC).", "r²SCAN single point (8 atoms, 294 k-points): 14 s on 16 vCPUs (AMD EPYC).", "Together these used 8.3 vCPU-minutes."]}}